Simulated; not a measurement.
{"formula": "Cr5B2P", "space_group": "I4/mcm", "property": "electric field gradients and quadrupole couplings", "method": {"name": "r²SCAN", "program": "dft", "known_error": "In our tests on 74 crystals, none a known magnet or with a U, 83 quadrupole couplings lay typically 10% from the measured ones, but small ones can be far off, and in four salts with nearly degenerate d orbitals Fe's Mössbauer splittings were mostly 1.6 to 3 times too large."}, "notes": ["The gradients are for atoms at rest. Vzz is the tensor's principal value of largest size. A coupling is the size of eQVzz/h, for the isotope's tabulated quadrupole moment Q (Stone, IAEA, INDC(NDS)-0833, 2021). A site's number counts its element's sites in the structure's order.", "The gradients are those of the magnetic state, whose order, uneven filling of the orbitals or slight distortion can give a site a gradient or an asymmetry that the structure's symmetry forbids. Where it makes a site's atoms differ, the largest is given. An NQR line leaves out the hyperfine field of that order, which would split it.", "The remaining notes are on the crystal's structure and ground state.", "r²SCAN puts the magnetic metals Cr, Fe and Co too low in energy beside many of their compounds, so one that has been made can seem unstable, most of all where that element is among its competing phases.", "r²SCAN can give a metal moments that are too large, or that the real one lacks, and can choose the wrong order."], "caution": "Some of these results are doubtful; see the notes after them.", "values": {"sites": {"Cr1": {"Vzz_1e21_V_per_m2": 3.52, "asymmetry": 0.0, "isotope": "53Cr", "quadrupole_coupling_size_MHz": 12.8, "highest_NQR_line_MHz": 6.38}, "Cr2": {"Vzz_1e21_V_per_m2": 1.77, "asymmetry": 0.68, "isotope": "53Cr", "quadrupole_coupling_size_MHz": 6.43, "highest_NQR_line_MHz": 3.45}, "B": {"Vzz_1e21_V_per_m2": 0.29, "asymmetry": 0.31, "Vzz_axis": "at right angles to c (towards a neighbouring B)", "isotope": "11B", "quadrupole_coupling_size_MHz": 0.284, "highest_NQR_line_MHz": 0.144}, "P": {"Vzz_1e21_V_per_m2": 3.02, "asymmetry": 0.0}}}, "structure": {"cell": {"a": 5.594, "c": 10.284}, "sites": [["Cr", "4c", 0, 0, 0], ["Cr", "16l", 0.171, 0.671, 0.138], ["B", "8h", 0.3835, 0.8835, 0], ["P", "4a", 0, 0, 0.25]], "relaxed_in": "r²SCAN", "starting_structure": "a calculated one from the Materials Project"}, "ground_state": {"method": "r²SCAN", "program": "dft", "energy_above_hull_meV_per_atom": 11, "magnetic_order": "ferrimagnetic", "kind_of_order_is_decided_in_this_method": false}, "notes_on_the_results": {"notes": ["By Löwdin's projections, B's p orbital along the axis of Vzz holds 0.85 electrons, and the two across it 0.94 each on average. These counts move charge from anions to cations, so they compare only between sites with like neighbours, and to about 0.03 electron. In our tests an imbalance of under 0.2 electron followed the gradient poorly.", "At Cr1, Cr2 and P, a coarser mesh of k-points may change the gradient by up to a quarter, or by 0.04 × 10²¹ V/m² where it is small.", "The remaining notes are on the crystal's structure and ground state.", "The magnetic order is undecided, since the lowest states are too close to rank with confidence."]}, "run_times": {"this_property": ["r²SCAN single point with electric field gradients, 2 runs (16 atoms, spin-polarised): 28 s (600 k-points) and 38 s (1,152 k-points) on 16 vCPUs (AMD EPYC).", "r²SCAN single point (16 atoms, 600 k-points, spin-polarised): 27 s on 16 vCPUs (AMD EPYC).", "Together these used 25 vCPU-minutes."]}}